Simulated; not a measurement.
{"material": "amorphous Sn₆₂In₃₈ oxide", "family": "amorphous oxide semiconductors", "design": {"base": "Sn", "second": "In", "second_percent": 38, "third": null, "third_percent": 0, "fourth": null, "fourth_percent": 0}, "nominal_atomic_percent": {"In": 13.52, "O": 64.41, "Sn": 22.06}, "method": "The learned potential PET-MAD-S 1.6 cooled 6 melts of about 103 atoms (starting temperature 3400 to 3700 K) at 75 to 82 K/ps, with its pressure corrected to DFT's, to 45% of their starting temperature, and then to 300 K in a few ps. r²SCAN+rVV10 then relaxed each glass's atoms and volume at 0 K. Springs kept the hot anions from pairing. So fast a quench leaves more disorder than a real glass has, and the composition may really crystallise or unmix. VASP then calculated the cells in r²SCAN+rVV10 at one k-point, without spin. A cell counts as relaxed if no force is over 0.15 eV/Å. A learned potential proposes how the ions follow a strain or a field, and directions in which it slides are pinned. That can leave one cell's modulus a fifth too high. The moduli are Voigt's averages, an upper bound. Neighbours are counted within 1.32 times the cation's usual distance to its three nearest anions, and their means are over the cations. The mean bond length averages each kind of bond's median. The formation energy is from the elements' crystals and molecules, whose runs had their own cutoff and k-meshes, with no correction. The electrons' responses are plain r²SCAN's. ε∞ is from our DFT code, by perturbation theory on a 3×3×3 mesh, with the cells as VASP had relaxed them. The ions' part of κ is VASP's, with Born charges from a finite field at one k-point. The spectrum is VASP's, of independent electrons on a 3×3×3 mesh, with the empty bands raised by HSE06's shift. Tauc's line is fitted where α is 30,000 to 200,000 per cm, and no gap is given where it ends well below the cells' lowest transitions. The index is at 633 nm, from our DFT code's ε∞, with that spectrum's dispersion.", "check_against_measurements": {"summary": "Against measurements on dense films and bulk glasses of oxides and oxynitrides, this method's mean error, and its root-mean-square error in a change, were: density 1% low and 5% (45 cases); Young's modulus 18% low and 21% (29 cases); index 1% high and 3% (34 cases); dielectric constant κ 3% low and 37% (76 cases); Tauc gap 13% low and 23% (31 cases, and 1 with no value). Over amorphous materials of all sorts, they were 1% high and 2% for 50 bond lengths, and 1% high and 13% for 53 coordination numbers. No formation energy or thermal conductivity was compared. Those cases had ε∞ from VASP's finite field at one k-point, so the index and κ with our DFT code's ε∞ haven't been compared with measurements.", "properties": {"density": {"bar": "met", "least_change_taken_as_resolved": "12%"}, "Young's modulus": {"bar": "missed, with an error in a change of 21% (23% among films), against a bar of 11% and 64% for predicting no change", "least_change_taken_as_resolved": "26%"}, "refractive index": {"bar": "missed, with an error in a change of 4.1% among films, against a bar of 3.5% and 19% for predicting no change", "least_change_taken_as_resolved": "7%"}, "dielectric constant κ": {"bar": "missed, with an error in a change of 37% (45% among films), against a bar of 15% and 90% for predicting no change", "least_change_taken_as_resolved": "57%"}, "mean bond length": {"bar": "missed, with an error in a change of 2.7% among films, against a bar of 2% and 22% for predicting no change", "least_change_taken_as_resolved": "4%"}, "mean coordination number": {"bar": "missed, with an error in a change of 13% (15% among films), against a bar of 10% and 69% for predicting no change", "least_change_taken_as_resolved": "17%"}}}, "density_g_per_cm3": {"mean": 6.744, "standard_error": 0.045, "cells": 6}, "youngs_modulus_gpa": {"mean": 119.388, "standard_error": 6.111, "cells": 6}, "refractive_index": {"mean": 2.169, "standard_error": 0.012, "cells": 4}, "static_dielectric_constant": {"mean": 16.964, "standard_error": 1.284, "cells": 4}, "tauc_gap_ev": {"mean": 2.097, "standard_error": 0.067, "cells": 4}, "mean_coordination": {"mean": 5.859, "standard_error": 0.06, "cells": 6}, "mean_bond_length_angstrom": {"mean": 2.104, "standard_error": 0.002, "cells": 6}, "formation_energy_ev_per_atom": {"mean": -1.766, "standard_error": 0.004, "cells": 6}, "reuss_lower_bound_on_youngs_modulus_gpa": 97.734, "neighbours": {"In": {"O": {"number": 5.762, "median_distance_angstrom": 2.165}}, "O": {"In": {"number": 1.216, "median_distance_angstrom": 2.165}, "Sn": {"number": 2.023, "median_distance_angstrom": 2.068}}, "Sn": {"O": {"number": 5.919, "median_distance_angstrom": 2.068}}}, "spectrum": {"note": "Near and below the gap it includes the defect states that so fast a quench leaves.", "photon_energy_ev": [1.1, 1.6, 2.1, 2.6, 3.1, 3.6, 4.1, 4.6, 5.1], "epsilon_2": [0.0, 0.0, 0.026, 0.181, 0.435, 0.81, 1.09, 1.336, 1.527]}, "notes_on_the_results": {"remarks": ["HSE06's highest filled and lowest empty levels at Γ, which may be a defect's, lie 2.01, 1.88, 2.14, 1.86 eV apart in the cells. It puts the six levels on each side of the gap 1.10 eV further apart, on average, than r²SCAN does.", "Tauc's line is fitted to the cells' mean r²SCAN spectrum of independent electrons, raised by that much, where α is 30,000 to 200,000 cm⁻¹. α first reaches 10,000 cm⁻¹ at 2.60 eV and 100,000 cm⁻¹ at 4.15 eV.", "The cells' own indices are 2.169, 2.183, 2.137, 2.189, and those cells' mean density is 6.728 g/cm³.", "These cells' mean spectrum absorbs at the index's wavelength (α is about 1,000 cm⁻¹), so that figure is the real part."]}, "run_times": ["melt and quench on the learned potential PET-MAD-S 1.6, 3 runs (101 to 104 atoms): 3,300 to 8,078 s each on 16 vCPUs (AMD EPYC).", "melt and quench on the learned potential PET-MAD-S 1.6, 3 runs (101 to 104 atoms): 8,531 to 8,857 s each on 4 vCPUs (AMD EPYC).", "r²SCAN response to a field in our DFT code, 4 runs (101 to 104 atoms): 28 to 32 s each on one H100."]}